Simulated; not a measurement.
{"formula": "Zr2Co3Si5", "space_group": "Ibam", "property": "electric field gradients and quadrupole couplings", "method": {"name": "r²SCAN", "program": "dft", "known_error": "In our tests on 74 crystals, none a known magnet or with a U, 83 quadrupole couplings lay typically 10% from the measured ones, but small ones can be far off, and in four salts with nearly degenerate d orbitals Fe's Mössbauer splittings were mostly 1.6 to 3 times too large."}, "notes": ["The gradients are for atoms at rest. Vzz is the tensor's principal value of largest size. A coupling is the size of eQVzz/h, for the isotope's tabulated quadrupole moment Q (Stone, IAEA, INDC(NDS)-0833, 2021). A site's number counts its element's sites in the structure's order.", "The gradients are those of the magnetic state, whose order, uneven filling of the orbitals or slight distortion can give a site a gradient or an asymmetry that the structure's symmetry forbids. Where it makes a site's atoms differ, the largest is given. An NQR line leaves out the hyperfine field of that order, which would split it.", "The remaining notes are on the crystal's structure and ground state.", "r²SCAN can give a metal moments that are too large, or that the real one lacks, and can choose the wrong order."], "caution": "Some of these results are doubtful; see the notes after them.", "values": {"sites": {"Zr": {"Vzz_1e21_V_per_m2": -3.15, "asymmetry": 0.61, "isotope": "91Zr", "quadrupole_coupling_size_MHz": 13.4, "highest_NQR_line_MHz": 3.78}, "Co1": {"Vzz_1e21_V_per_m2": -1.33, "asymmetry": 0.52, "Vzz_axis": "along a", "isotope": "59Co", "quadrupole_coupling_size_MHz": 13.5, "highest_NQR_line_MHz": 2.8}, "Co2": {"Vzz_1e21_V_per_m2": 1.23, "asymmetry": 0.34, "Vzz_axis": "towards a neighbouring Si", "isotope": "59Co", "quadrupole_coupling_size_MHz": 12.4, "highest_NQR_line_MHz": 2.63}, "Si1": {"Vzz_1e21_V_per_m2": 0.91, "asymmetry": 0.3}, "Si2": {"Vzz_1e21_V_per_m2": 3.06, "asymmetry": 0.51}, "Si3": {"Vzz_1e21_V_per_m2": -3.99, "asymmetry": 0.32}}}, "structure": {"cell": {"a": 9.332, "b": 10.652, "c": 5.463}, "sites": [["Zr", "8j", 0.2301, 0.3642, 0], ["Co", "4a", 0, 0, 0.25], ["Co", "8j", 0.112, 0.6376, 0], ["Si", "4b", 0.5, 0, 0.25], ["Si", "8g", 0, 0.2293, 0.25], ["Si", "8j", 0.16, 0.1002, 0]], "relaxed_in": "r²SCAN", "starting_structure": "a calculated one from the Alexandria database"}, "ground_state": {"method": "r²SCAN", "program": "dft", "energy_above_hull_meV_per_atom": 0, "magnetic_order": "antiferromagnetic", "kind_of_order_is_decided_in_this_method": false}, "notes_on_the_results": {"notes": ["By Löwdin's projections, Co1's d orbitals hold 8.04 electrons, and dxy + dx²−y² − (dxz + dyz)/2 − dz² is −0.04, with z along the axis of Vzz; Co2's d orbitals hold 8.11 electrons, and dxy + dx²−y² − (dxz + dyz)/2 − dz² is +0.03, with z along the axis of Vzz. These counts move charge from anions to cations, so they compare only between sites with like neighbours, and to about 0.03 electron. A positive imbalance makes Vzz more positive, but uneven p orbitals, which aren't counted, often outweigh it.", "At Zr, Si1, Si2 and Si3, a coarser mesh of k-points may change the gradient by up to a quarter, or by 0.04 × 10²¹ V/m² where it is small.", "The remaining notes are on the crystal's structure and ground state.", "The magnetic order is undecided, since the lowest states are too close to rank with confidence."]}, "run_times": {"this_property": ["r²SCAN single point with electric field gradients, 2 runs (40 atoms, spin-polarised): 55 s (200 k-points) and 68 s (108 k-points) on 16 vCPUs (AMD EPYC).", "r²SCAN single point (40 atoms, 180 k-points, spin-polarised): 2.2 min on 16 vCPUs (AMD EPYC).", "Together these used 69 vCPU-minutes."]}}